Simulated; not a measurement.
{"formula": "Mg5RhAu2In2", "space_group": "P4/mbm", "property": "plasma frequency and Fermi velocity", "method": {"name": "r²SCAN", "program": "The DFT code and BoltzTraP2 26.3.1", "known_error": "In our tests on 28 metals, its plasma frequencies missed the measured ones by 13% in the median and were mostly too high, most of all in the magnets Fe and FeSn, at 1.7 and 2.6 times the measured."}, "notes": ["BoltzTraP2 interpolated the bands from 2475 irreducible k-points. The sums over the Fermi surface are at 300 K, without spin–orbit coupling. The plasma frequency is Drude's, unscreened. All electrons are taken to have one mean free path λ, which isn't calculated. Correlations that make electrons heavier are left out."], "values": {"plasma_frequency_eV": 5.75, "rms_fermi_velocity_1e5_m_per_s": 8.68, "resistivity_times_mean_free_path_1e-16_ohm_m2": 13.7, "lowest_plasma_frequency_eV": 5.73, "highest_plasma_frequency_eV": 5.76, "resistivity_times_mean_free_path_along_best_axis_1e-16_ohm_m2": 13.1, "resistivity_times_mean_free_path_along_worst_axis_1e-16_ohm_m2": 14.0}, "structure": {"cell": {"a": 11.227, "c": 3.167}, "sites": [["Mg", "2c", 0, 0.5, 0.5], ["Mg", "8j", 0.046, 0.1857, 0.5], ["Rh", "2a", 0, 0, 0], ["Au", "4g", 0.3617, 0.8617, 0], ["In", "4g", 0.1785, 0.6785, 0]], "relaxed_in": "r²SCAN", "starting_structure": "a calculated one from the Alexandria database"}, "ground_state": {"method": "r²SCAN", "program": "dft", "energy_above_hull_meV_per_atom": 94, "magnetic_order": "none"}, "notes_on_the_results": {"notes": ["The plasma frequency is 5.76 eV in the ab plane and 5.73 along c, with a root mean square of 5.75. On their own k-mesh, these sums have 0.33 states per eV and atom at the Fermi level.", "The resistivity times λ is 14.0 × 10⁻¹⁶ Ω m² in the ab plane and 13.1 along c, with a harmonic mean of 13.7."]}, "run_times": {"this_property": ["r²SCAN single point with band energies, 13 runs (20 atoms, 112 k-points): from 15 s (bands at 33 k-points) to 2.4 min (bands at 959 k-points) on 16 vCPUs (Intel Xeon), summing to 15 min.", "BoltzTraP2, band interpolation and Boltzmann transport, 6 runs (20 atoms): from 6 s (9 bands, 33 irreducible k-points) to 51 s (10 bands, 2,475 irreducible k-points) on 4 vCPUs (Intel Xeon), summing to 2.0 min.", "Together these used 4.2 vCPU-hours."]}}